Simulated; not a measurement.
{"formula": "CuP2", "space_group": "P2_1/c", "property": "surface energy and band edges", "of": {"face": "(0 0 1)", "termination": "CuP, with P at 0.83 Å beneath it as cut"}, "method": {"name": "r²SCAN on a slab, with HSE06 for the band edges that are marked so", "program": "dft", "known_error": "In our tests on ten faces, ionisation energies were on average 0.4 eV off in HSE06 and 0.8 in r²SCAN, and up to 1.1 and 1.7 too low (MgO), and seven faces' affinities 0.3 and 0.4 eV off on average, and up to 0.9 and 1.2; the surface energy is untested."}, "notes": ["The band edges given are the crystal's own.", "Broken P–P bonds may be left dangling, and a face that rebonds can have a far lower energy and other band edges.", "The surface stress is rough: in our test on one face of a metal, it went from 0.8 to 1.9 N/m with the mesh and the thickness.", "The cut breaks 14.5 Cu–P (2.25 to 2.48 Å) and 3.6 P–P (2.20 Å) bonds per nm², besides 3.6 Cu–Cu (2.44 Å) contacts, for the two new faces together.", "The slab is bare and stoichiometric. A learned potential (PET-OMat) chose its cut and starting positions, from which r²SCAN relaxed it, with its middle held. A reconstruction may have been missed."], "caution": "Some of these results are doubtful; see the notes after them.", "structure": {"cell": {"a": 5.769, "b": 4.793, "c": 7.506, "beta": 112.53}, "sites": [["Cu", "4e", 0.1459, 0.0398, 0.42], ["P", "4e", 0.2448, 0.7202, 0.6996], ["P", "4e", 0.4072, 0.1164, 0.0807]], "relaxed_in": "r²SCAN", "starting_structure": "a measured one from the Crystallography Open Database", "slab": {"atoms": 36, "thickness_A": 20.8, "surface_cell": {"a": 4.79, "b": 5.77, "gamma": 90.0}}}, "values": {"surface_energy_J_per_m2": 0.95, "ionisation_energy_eV": 5.09, "electron_affinity_eV": 4.09, "ionisation_energy_hse06_eV": 5.37, "electron_affinity_hse06_eV": 3.85, "work_function_eV": 4.78, "gap_at_face_eV": 0.0, "tensile_surface_stress_averaged_over_directions_N_per_m": 1.1, "outer_atoms_move_out_from_slab_middle_A": {"Cu": -0.54, "P": 0.11}}, "ground_state": {"method": "r²SCAN", "program": "dft", "energy_above_hull_meV_per_atom": 0, "magnetic_order": "none"}, "notes_on_the_results": {"notes": ["Relaxing forms new Cu–P bonds of 2.37 Å in place of severed ones.", "It moves Cu atoms by up to 1.3 Å, so the values are of a face that has rearranged, and may no longer end as it was cut.", "The face has states of its own at the Fermi level. Moments or a larger reconstruction could open a gap and lower the energy.", "HSE06 was run on a mesh that is coarse for a slab with no gap, so its band edges are less sure.", "The remaining notes are on the crystal's structure and ground state.", "At its size, the gap in r²SCAN is typically 20 to 40% too narrow, by our tests, and can be under half the real one."]}, "run_times": {"this_property": ["The learned potential PET-OMat, first guess at the structure, which DFT may not use (12 atoms): 8 s on 4 vCPUs (Intel Xeon).", "The learned potential PET-OMat, screening and relaxations of candidate slabs, 3 runs (at most 128 atoms): from 59 s (1 face) to 5.2 min (12 faces) on 16 vCPUs (AMD EPYC), summing to 7.2 min.", "r²SCAN relaxation in a fixed cell, 9 runs (cell with vacuum): from 13 s (24 atoms, 12 k-points, 5 steps) to 59 s (36 atoms, 40 k-points, 7 steps) on 16 vCPUs, summing to 4.1 min.", "r²SCAN single point, 4 runs: from 11 s (12 atoms, 75 k-points) to 21 s (24 atoms, 15 k-points, cell with vacuum) on 4 vCPUs (AMD EPYC), summing to 65 s.", "r²SCAN single point, 9 runs: from 10 s (36 atoms, 15 k-points, cell with vacuum) to 71 s (36 atoms, 120 k-points, cell with vacuum) on 16 vCPUs (AMD EPYC), summing to 5.1 min.", "r²SCAN single point with band energies (36 atoms, 15 k-points, bands at 22 k-points, cell with vacuum): 35 s on 16 vCPUs (AMD EPYC).", "r²SCAN single point with band energies, 2 runs (12 atoms, bands at 1 k-point): 8 s (50 k-points) and 11 s (80 k-points) on 4 vCPUs (AMD EPYC).", "HSE06 single point with band energies (12 atoms, 80 k-points, bands at 9 k-points): 40 s on 16 vCPUs (AMD EPYC).", "HSE06 single point, 2 runs (24 atoms, cell with vacuum): 2.2 min (6 k-points) and 14 min (20 k-points) on 16 vCPUs (AMD EPYC).", "Together these used 9.2 vCPU-hours.", "These runs were for 4 cuts of its faces together."]}}